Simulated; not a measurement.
{"material": "P-3m1 PtSe₂(0001) on P2₁/c As₂S₃(010)", "family": "metals on semiconductors and insulators", "design": {"substrate": "As2S3", "film": "PtSe2", "fit": 1}, "method": "One abrupt interface between two stoichiometric slabs in vacuum, at 0 K, with the film strained to the substrate. Indices are on the axes of each space group's standard setting. Each crystal was relaxed beforehand in r²SCAN+rVV10 in VASP. The learned potential PET-MAD ranked its faces and endings, and with D3 chose the arrangement, and but for magnetic metals and some other magnets set the film's thinning and inner displacements and each slab's far face, which DFT holds as they are. r²SCAN+rVV10 in our DFT code (PAW, 480 eV, dipole correction) relaxed up to 6 Å on each side of the interface, and the same atoms of each slab alone, for up to three pairs of endings. The values are those of the pair with the highest work of separation less the cost of its two cuts, which is the potential's less what the bare slabs gain in DFT. Band edges are those of the unstrained bulk crystals in HSE06, plus any spin–orbit shift from r²SCAN in VASP, lined up by the atoms' potentials in each slab's middle, and followed to the interface along any field there.", "check_against_measurements": {"summary": "The barriers were compared with published measurements on 249 pairs, whatever face was measured and with a pair's two barriers related by its measured gap, and were 0.45 eV off for electrons and 0.53 for holes (root mean square), with the largest misses on wide gaps. Their differences between two substrates under one metal beat predicting none, though for electrons only narrowly without the gaps of over 5 eV, but those between two metals on one substrate didn't: they were 0.44 eV off against 0.38, though 70% of those measured at 0.2 eV or more had the right sign. The works were compared with those of 62 pairs, mostly from liquid drops on ceramics or glass and then raised by 28% (the median by which the solid metals' calculated surface energies exceed their liquids' measured surface tensions), and were 0.76 J/m² too high on average, most of all on nitrides, SiC and diamond, and their differences were worse than predicting none (1.04 against 0.54 J/m²). The dipole is unchecked. Where two metals' barriers were calculated to differ by 0.65 eV or more, the measured difference was typically a third of that, so a ranking of metals is the calculation's, and may not hold in real contacts. The 25 electron barriers that were calculated at 0.6 eV or less, with 1.5 eV or more for holes, were 0.5 eV too low on average. About a fifth of the library was added after this comparison: most of its magnets, ordered alloys and semimetals, every crystal of over 24 atoms, and those with Pr, Nd or a noble gas. Eleven electron barriers with those metals, seven of them Cr's, were then 0.77 eV off, or 0.43 without Cr on BN, which was 2.2 eV too low. Three more were stopped unfinished.", "properties": {"electron barrier": {"bar": "missed, with an error in a change of substrate of 0.63 eV, against a bar of 0.40 and 1.31 for predicting no change", "least_change_taken_as_resolved": "0.65 eV"}, "hole barrier": {"bar": "missed, with an error in a change of substrate of 0.80 eV, against a bar of 0.40 and 1.71 for predicting no change", "least_change_taken_as_resolved": "0.8 eV"}}, "failed": {"a barrier's change between two metals on one substrate": "an error of 0.44 eV, against a bar of 0.40 and 0.38 for predicting no change", "work of separation": "an error in a change of 1.04 J/m², against a bar of 0.45 and 0.54 for predicting no change"}}, "known_limit": "Against measurements of liquid metals on crystals with a gap, this method's works of separation did worse than predicting no change. They are those of ideal, clean faces, and can be many times the measured ones, above all on diamond, SiC and nitrides.", "warnings": ["Nothing tests how far the two crystals would react in time, or whether this interface could be grown. Other faces, endings or oxygen contents can give very different values."], "caution": "Some of these results are doubtful; see the notes after them.", "substrate": {"formula": "As2S3", "space_group": "P2_1/c", "lattice_lengths_A": [4.258, 9.609, 12.206], "face": "(010)", "cells_in_the_ending": 1, "outer_planes_before_relaxing": "S₂, As₂S at 0.9 Å, As₂S at 2.0 Å, S₂ at 2.7 Å", "on_the_relaxed_bare_face": "each element's outermost atom lies at a depth of 0.0 Å for S and 0.7 Å for As", "hse06_gap_eV": 2.7, "r2scan_rvv10_gap_without_spin_orbit_coupling_eV": 2.06, "spin_orbit_coupling_included": true, "bare_ionisation_energy_eV": 6.29, "bare_electron_affinity_eV": 3.59}, "film": {"formula": "PtSe2", "space_group": "P-3m1", "lattice_lengths_A": [3.73, 3.73, 5.346], "face": "(0001)", "cells_in_the_ending": 1, "outer_planes_before_relaxing": "Se, Pt at 1.3 Å, Se at 2.6 Å", "on_the_relaxed_bare_face": "each element's outermost atom lies at a depth of 0.0 Å for Se and 1.3 Å for Pt", "note": "The lattice lengths are the unstrained crystal's, and the bare levels the strained film's.", "bare_work_function_eV": 4.95}, "fit": "12 cells of PtSe₂(0001) on 3 of As₂S₃(010), with [1-210] along [101], in 146.5 Å² and 228 atoms; the film is strained by +2.5% and −1.2% in the plane and −0.8% along its normal", "values": {"electron_barrier_eV": 1.34, "hole_barrier_eV": 1.37, "work_of_separation_J_per_m2": 0.26, "shortest_distance_across_A": 3.23, "interface_dipole_eV": 0.03}, "standard_errors": {"electron_barrier_eV": 0.14, "hole_barrier_eV": 0.14, "interface_dipole_eV": 0.14}, "definitions": {"electron_barrier_eV": "The substrate's conduction edge less the Fermi level.", "hole_barrier_eV": "The Fermi level less the substrate's valence edge.", "work_of_separation_J_per_m2": "The energy to part the interface into two relaxed slabs, with the film still strained.", "shortest_distance_across_A": "The shortest distance between an atom of the substrate and one of the film.", "interface_dipole_eV": "How far joining raises the film's levels against the substrate's, from where a common vacuum level puts them.", "standard_errors": "Rough allowances for tied endings, a field in a slab, charge in r²SCAN's bands or a semimetal's gap on the k-mesh. They aren't statistical, and leave out the method's own error."}, "search": ["the learned potential PET-MAD, with D3's dispersion, relaxed 32 placings, and has a work of separation of 0.28 J/m² for this one", "As₂S₃ ends, before relaxing and in one cell of its face, in S₂, As₂S at 0.9 Å, As₂S at 2.0 Å, S₂ at 2.7 Å", "PtSe₂ ends, before relaxing and in one cell of its face, in Se, Pt at 1.3 Å, Se at 2.6 Å"], "other_endings": [], "bonding": "shortest distance across 3.23 Å (Se–S, the film's atom first); contacts within 1.17 times their covalent radii and 0.7 Å of both atoms' shortest: none", "structure": {"cell_A": [[-0.088, 11.472, 0.0], [-12.773, 0.0, 0.0], [0.0, 0.0, 48.0]], "symbols": "S S As As S S As As S S S S As As S S As As S S S S As As S S As As S S S S As As S S As As S S S S As As S S As As S S S S As As S S As As S S S S As As S S As As S S S S As As S S As As S S S S As As S S As As S S S S As As S S As As S S S S As As S S As As S S S S As As S S As As S S Se Pt Se Se Pt Se Se Pt Se Se Pt Se Se Pt Se Se Pt Se Se Pt Se Se Pt Se Se Pt Se Se Pt Se Se Pt Se Se Pt Se Se Pt Se Se Pt Se Se Pt Se Se Pt Se Se Pt Se Se Pt Se Se Pt Se Se Pt Se Se Pt Se Se Pt Se Se Pt Se Se Pt Se Se Pt Se Se Pt Se Se Pt Se Se Pt Se Se Pt Se Se Pt Se Se Pt Se Se Pt Se Se Pt Se Se Pt Se Se Pt Se Se Pt Se", "substrate_atoms": 120, "positions_from_the_learned_potential_A": [[-8.41, 9.72, 7.4], [-8.36, 4.65, 7.5], [-6.92, 11.31, 8.08], [-6.85, 3.08, 8.18], [-6.05, 7.18, 8.4], [-8.14, 1.44, 9.13], [-4.77, 8.82, 9.38], [-4.75, 5.61, 9.44], [-6.29, 10.38, 10.03], [-6.23, 4.01, 10.15], [-6.49, 7.48, 12.21], [-6.44, 1.14, 12.39], [-7.96, 5.89, 12.94], [-7.95, 2.69, 13.07], [-4.59, 10.07, 13.21], [-6.67, 4.33, 14.04], [-5.86, 8.43, 14.19], [-5.79, 0.15, 14.31], [-4.35, 6.88, 14.86], [-4.32, 1.75, 15.04], [-8.54, 9.72, 17.02], [-8.51, 4.6, 17.2], [-7.07, 11.32, 17.75], [-7.0, 3.04, 17.87], [-6.19, 7.14, 18.01], [-8.27, 1.4, 18.85], [-4.92, 8.78, 18.99], [-4.9, 5.58, 19.12], [-6.43, 10.33, 19.67], [-6.37, 3.99, 19.85], [-6.73, 7.51, 22.07], [-6.68, 1.02, 22.19], [-8.24, 5.88, 22.64], [-8.22, 2.61, 22.67], [-4.84, 10.01, 23.26], [-7.0, 4.27, 23.71], [-6.12, 8.31, 24.12], [-6.05, 0.2, 24.21], [-4.58, 6.69, 24.62], [-4.54, 1.84, 24.72], [-4.15, 9.72, 7.4], [-4.1, 4.65, 7.5], [-2.66, 11.31, 8.08], [-2.59, 3.08, 8.18], [-1.79, 7.18, 8.4], [-3.88, 1.44, 9.13], [-0.51, 8.82, 9.38], [-0.49, 5.61, 9.44], [-2.03, 10.38, 10.03], [-1.97, 4.01, 10.15], [-2.23, 7.48, 12.21], [-2.18, 1.14, 12.39], [-3.71, 5.89, 12.94], [-3.69, 2.69, 13.07], [-0.33, 10.07, 13.21], [-2.42, 4.33, 14.04], [-1.6, 8.43, 14.19], [-1.53, 0.15, 14.31], [-0.09, 6.88, 14.86], [-0.06, 1.75, 15.04], [-4.29, 9.72, 17.02], [-4.25, 4.6, 17.2], [-2.81, 11.32, 17.75], [-2.74, 3.04, 17.87], [-1.93, 7.14, 18.01], [-4.01, 1.4, 18.85], [-0.66, 8.78, 18.99], [-0.64, 5.58, 19.12], [-2.17, 10.33, 19.67], [-2.11, 3.99, 19.85], [-2.54, 7.5, 21.96], [-2.5, 1.02, 22.09], [-3.97, 5.85, 22.61], [-3.97, 2.64, 22.68], [-0.63, 10.02, 23.04], [-2.63, 4.28, 23.59], [-1.87, 8.34, 23.98], [-1.79, 0.19, 24.07], [-0.31, 6.74, 24.49], [-0.25, 1.8, 24.56], [-12.67, 9.72, 7.4], [-12.62, 4.65, 7.5], [-11.18, 11.31, 8.08], [-11.11, 3.08, 8.18], [-10.3, 7.18, 8.4], [-12.4, 1.44, 9.13], [-9.02, 8.82, 9.38], [-9.0, 5.61, 9.44], [-10.54, 10.38, 10.03], [-10.49, 4.01, 10.15], [-10.75, 7.48, 12.21], [-10.69, 1.14, 12.39], [-12.22, 5.89, 12.94], [-12.2, 2.69, 13.07], [-8.85, 10.07, 13.21], [-10.93, 4.33, 14.04], [-10.12, 8.43, 14.19], [-10.05, 0.15, 14.31], [-8.61, 6.88, 14.86], [-8.58, 1.75, 15.04], [-12.8, 9.72, 17.02], [-12.77, 4.6, 17.2], [-11.33, 11.32, 17.75], [-11.26, 3.04, 17.87], [-10.45, 7.14, 18.01], [-12.53, 1.4, 18.85], [-9.17, 8.78, 18.99], [-9.15, 5.58, 19.12], [-10.68, 10.33, 19.67], [-10.63, 3.99, 19.85], [-11.01, 7.5, 21.82], [-10.97, 1.04, 21.92], [-12.48, 5.88, 22.49], [-12.47, 2.62, 22.52], [-9.09, 10.02, 22.97], [-11.18, 4.28, 23.48], [-10.46, 8.4, 23.83], [-10.41, 0.13, 23.92], [-9.02, 6.79, 24.56], [-9.0, 1.77, 24.62], [-3.28, 9.81, 40.6], [-2.23, 7.9, 39.3], [-1.2, 9.82, 38.03], [-3.39, 9.83, 35.34], [-2.33, 7.92, 34.05], [-1.3, 9.84, 32.76], [-3.5, 9.85, 30.1], [-2.44, 7.95, 28.8], [-1.43, 9.86, 27.49], [-9.67, 9.81, 40.6], [-8.61, 7.9, 39.3], [-7.59, 9.82, 38.03], [-9.78, 9.83, 35.34], [-8.72, 7.92, 34.05], [-7.69, 9.84, 32.76], [-9.9, 9.85, 30.05], [-8.83, 7.95, 28.78], [-7.79, 9.87, 27.5], [-6.4, 0.25, 40.6], [-5.43, 9.81, 39.3], [-4.32, 0.26, 38.03], [-6.51, 0.27, 35.34], [-5.54, 9.83, 34.05], [-4.42, 0.28, 32.76], [-6.64, 0.29, 30.11], [-5.66, 9.86, 28.84], [-4.55, 0.29, 27.57], [-3.22, 2.16, 40.6], [-2.17, 0.25, 39.3], [-1.14, 2.17, 38.03], [-3.33, 2.18, 35.34], [-2.27, 0.27, 34.05], [-1.24, 2.19, 32.76], [-3.42, 2.19, 30.12], [-2.38, 0.29, 28.82], [-1.39, 2.22, 27.54], [-0.02, 0.25, 40.6], [-11.82, 9.81, 39.3], [-10.71, 0.26, 38.03], [-0.13, 0.27, 35.34], [-11.93, 9.83, 34.05], [-10.81, 0.28, 32.76], [-0.22, 0.29, 30.06], [-12.03, 9.86, 28.76], [-10.91, 0.31, 27.48], [-9.61, 2.16, 40.6], [-8.55, 0.25, 39.3], [-7.53, 2.17, 38.03], [-9.72, 2.18, 35.34], [-8.66, 0.27, 34.05], [-7.63, 2.19, 32.76], [-9.83, 2.2, 30.07], [-8.77, 0.3, 28.79], [-7.69, 2.23, 27.55], [-6.43, 4.07, 40.6], [-5.38, 2.17, 39.3], [-4.35, 4.08, 38.03], [-6.54, 4.09, 35.34], [-5.48, 2.18, 34.05], [-4.45, 4.1, 32.76], [-6.64, 4.12, 30.11], [-5.58, 2.21, 28.86], [-4.57, 4.13, 27.55], [-3.25, 5.99, 40.6], [-2.2, 4.08, 39.3], [-1.17, 6.0, 38.03], [-3.36, 6.0, 35.34], [-2.3, 4.1, 34.05], [-1.27, 6.01, 32.76], [-3.45, 6.04, 30.11], [-2.42, 4.12, 28.84], [-1.42, 6.02, 27.52], [-0.05, 4.07, 40.6], [-11.76, 2.17, 39.3], [-10.74, 4.08, 38.03], [-0.16, 4.09, 35.34], [-11.87, 2.18, 34.05], [-10.84, 4.1, 32.76], [-0.23, 4.12, 30.07], [-11.97, 2.21, 28.78], [-10.94, 4.12, 27.48], [-9.64, 5.99, 40.6], [-8.58, 4.08, 39.3], [-7.56, 6.0, 38.03], [-9.75, 6.0, 35.34], [-8.69, 4.1, 34.05], [-7.66, 6.01, 32.76], [-9.86, 6.04, 30.06], [-8.79, 4.13, 28.81], [-7.74, 6.03, 27.53], [-6.46, 7.9, 40.6], [-5.41, 5.99, 39.3], [-4.38, 7.91, 38.03], [-6.57, 7.92, 35.34], [-5.51, 6.01, 34.05], [-4.48, 7.92, 32.76], [-6.7, 7.94, 30.11], [-5.62, 6.04, 28.85], [-4.62, 7.97, 27.56], [-0.08, 7.9, 40.6], [-11.79, 5.99, 39.3], [-10.76, 7.91, 38.03], [-0.19, 7.92, 35.34], [-11.9, 6.01, 34.05], [-10.87, 7.92, 32.76], [-0.28, 7.94, 30.05], [-12.01, 6.03, 28.77], [-10.97, 7.95, 27.47]], "relaxed_positions_A": [[-8.41, 9.72, 7.4], [-8.36, 4.65, 7.5], [-6.92, 11.31, 8.08], [-6.85, 3.08, 8.18], [-6.05, 7.18, 8.4], [-8.14, 1.44, 9.13], [-4.77, 8.82, 9.38], [-4.75, 5.61, 9.44], [-6.29, 10.38, 10.03], [-6.23, 4.01, 10.15], [-6.49, 7.48, 12.21], [-6.44, 1.14, 12.39], [-7.96, 5.89, 12.94], [-7.95, 2.69, 13.07], [-4.59, 10.07, 13.21], [-6.67, 4.33, 14.04], [-5.86, 8.43, 14.19], [-5.79, 0.15, 14.31], [-4.35, 6.88, 14.86], [-4.32, 1.75, 15.04], [-8.54, 9.72, 17.02], [-8.51, 4.6, 17.2], [-7.07, 11.32, 17.75], [-7.0, 3.04, 17.87], [-6.19, 7.14, 18.01], [-8.27, 1.4, 18.85], [-4.92, 8.78, 18.99], [-4.9, 5.58, 19.12], [-6.43, 10.33, 19.67], [-6.37, 3.99, 19.85], [-6.73, 7.51, 22.06], [-6.67, 1.04, 22.17], [-8.22, 5.88, 22.64], [-8.21, 2.63, 22.66], [-4.83, 10.02, 23.22], [-7.0, 4.28, 23.73], [-6.1, 8.32, 24.09], [-6.04, 0.21, 24.18], [-4.57, 6.7, 24.61], [-4.54, 1.85, 24.71], [-4.15, 9.72, 7.4], [-4.1, 4.65, 7.5], [-2.66, 11.31, 8.08], [-2.59, 3.08, 8.18], [-1.79, 7.18, 8.4], [-3.88, 1.44, 9.13], [-0.51, 8.82, 9.38], [-0.49, 5.61, 9.44], [-2.03, 10.38, 10.03], [-1.97, 4.01, 10.15], [-2.23, 7.48, 12.21], [-2.18, 1.14, 12.39], [-3.71, 5.89, 12.94], [-3.69, 2.69, 13.07], [-0.33, 10.07, 13.21], [-2.42, 4.33, 14.04], [-1.6, 8.43, 14.19], [-1.53, 0.15, 14.31], [-0.09, 6.88, 14.86], [-0.06, 1.75, 15.04], [-4.29, 9.72, 17.02], [-4.25, 4.6, 17.2], [-2.81, 11.32, 17.75], [-2.74, 3.04, 17.87], [-1.93, 7.14, 18.01], [-4.01, 1.4, 18.85], [-0.66, 8.78, 18.99], [-0.64, 5.58, 19.12], [-2.17, 10.33, 19.67], [-2.11, 3.99, 19.85], [-2.54, 7.52, 21.96], [-2.5, 1.03, 22.08], [-3.95, 5.85, 22.6], [-3.95, 2.66, 22.67], [-0.63, 10.03, 22.99], [-2.63, 4.28, 23.62], [-1.85, 8.36, 23.96], [-1.78, 0.2, 24.06], [-0.3, 6.76, 24.48], [-0.24, 1.82, 24.55], [-12.67, 9.72, 7.4], [-12.62, 4.65, 7.5], [-11.18, 11.31, 8.08], [-11.11, 3.08, 8.18], [-10.3, 7.18, 8.4], [-12.4, 1.44, 9.13], [-9.02, 8.82, 9.38], [-9.0, 5.61, 9.44], [-10.54, 10.38, 10.03], [-10.49, 4.01, 10.15], [-10.75, 7.48, 12.21], [-10.69, 1.14, 12.39], [-12.22, 5.89, 12.94], [-12.2, 2.69, 13.07], [-8.85, 10.07, 13.21], [-10.93, 4.33, 14.04], [-10.12, 8.43, 14.19], [-10.05, 0.15, 14.31], [-8.61, 6.88, 14.86], [-8.58, 1.75, 15.04], [-12.8, 9.72, 17.02], [-12.77, 4.6, 17.2], [-11.33, 11.32, 17.75], [-11.26, 3.04, 17.87], [-10.45, 7.14, 18.01], [-12.53, 1.4, 18.85], [-9.17, 8.78, 18.99], [-9.15, 5.58, 19.12], [-10.68, 10.33, 19.67], [-10.63, 3.99, 19.85], [-11.0, 7.51, 21.81], [-10.95, 1.06, 21.91], [-12.46, 5.88, 22.48], [-12.45, 2.64, 22.51], [-9.07, 10.03, 22.95], [-11.18, 4.29, 23.51], [-10.44, 8.41, 23.82], [-10.39, 0.14, 23.9], [-9.02, 6.8, 24.55], [-8.99, 1.77, 24.62], [-3.27, 9.81, 40.59], [-2.21, 7.9, 39.3], [-1.19, 9.82, 38.03], [-3.38, 9.83, 35.34], [-2.32, 7.92, 34.05], [-1.29, 9.84, 32.76], [-3.49, 9.85, 30.12], [-2.44, 7.95, 28.82], [-1.42, 9.87, 27.49], [-9.66, 9.81, 40.59], [-8.6, 7.9, 39.3], [-7.57, 9.82, 38.03], [-9.77, 9.83, 35.34], [-8.71, 7.92, 34.05], [-7.68, 9.84, 32.76], [-9.89, 9.85, 30.06], [-8.83, 7.94, 28.79], [-7.79, 9.87, 27.51], [-6.39, 0.25, 40.59], [-5.42, 9.82, 39.3], [-4.31, 0.26, 38.03], [-6.5, 0.27, 35.34], [-5.53, 9.83, 34.05], [-4.41, 0.28, 32.76], [-6.64, 0.3, 30.13], [-5.66, 9.86, 28.87], [-4.55, 0.29, 27.57], [-3.21, 2.16, 40.59], [-2.15, 0.26, 39.3], [-1.13, 2.17, 38.03], [-3.32, 2.18, 35.34], [-2.26, 0.27, 34.05], [-1.23, 2.19, 32.76], [-3.42, 2.19, 30.14], [-2.38, 0.3, 28.83], [-1.39, 2.22, 27.54], [-0.0, 0.25, 40.59], [-11.81, 9.82, 39.3], [-10.69, 0.26, 38.03], [-0.11, 0.27, 35.34], [-11.91, 9.83, 34.05], [-10.8, 0.28, 32.76], [-0.21, 0.29, 30.07], [-12.03, 9.86, 28.77], [-10.91, 0.31, 27.48], [-9.6, 2.16, 40.59], [-8.54, 0.26, 39.3], [-7.51, 2.17, 38.03], [-9.71, 2.18, 35.34], [-8.65, 0.27, 34.05], [-7.62, 2.19, 32.76], [-9.83, 2.21, 30.07], [-8.76, 0.31, 28.8], [-7.69, 2.23, 27.55], [-6.42, 4.08, 40.59], [-5.36, 2.17, 39.3], [-4.34, 4.09, 38.03], [-6.53, 4.09, 35.34], [-5.47, 2.19, 34.05], [-4.44, 4.1, 32.76], [-6.65, 4.12, 30.12], [-5.58, 2.22, 28.87], [-4.56, 4.13, 27.56], [-3.24, 5.99, 40.59], [-2.18, 4.08, 39.3], [-1.16, 6.0, 38.03], [-3.35, 6.01, 35.34], [-2.29, 4.1, 34.05], [-1.26, 6.01, 32.76], [-3.45, 6.05, 30.13], [-2.42, 4.13, 28.86], [-1.42, 6.03, 27.53], [-0.03, 4.08, 40.59], [-11.75, 2.17, 39.3], [-10.72, 4.09, 38.03], [-0.14, 4.09, 35.34], [-11.85, 2.19, 34.05], [-10.82, 4.1, 32.76], [-0.24, 4.12, 30.08], [-11.98, 2.22, 28.79], [-10.94, 4.13, 27.48], [-9.63, 5.99, 40.59], [-8.57, 4.08, 39.3], [-7.54, 6.0, 38.03], [-9.74, 6.01, 35.34], [-8.68, 4.1, 34.05], [-7.65, 6.01, 32.76], [-9.86, 6.04, 30.06], [-8.79, 4.13, 28.81], [-7.73, 6.03, 27.53], [-6.45, 7.9, 40.59], [-5.39, 5.99, 39.3], [-4.37, 7.91, 38.03], [-6.56, 7.92, 35.34], [-5.5, 6.01, 34.05], [-4.47, 7.93, 32.76], [-6.7, 7.94, 30.12], [-5.62, 6.04, 28.86], [-4.62, 7.98, 27.57], [-0.06, 7.9, 40.59], [-11.78, 5.99, 39.3], [-10.75, 7.91, 38.03], [-0.17, 7.92, 35.34], [-11.88, 6.01, 34.05], [-10.85, 7.93, 32.76], [-0.28, 7.95, 30.06], [-12.01, 6.03, 28.78], [-10.97, 7.95, 27.47]], "largest_force_eV_per_A": 0.017}, "notes_on_the_results": {"warnings": ["PtSe₂ has few states at its Fermi level, which its faces, strain or doping can therefore move, and it's calculated without spin–orbit coupling. On this k-mesh its slab shows a gap of 0.27 eV, within which that level is unsure, and the standard errors allow half of it.", "The calculated cell of PtSe₂ differs in shape from its measured one by over 5%, so the fit and the strains may not be the real crystal's."]}, "run_times": ["structure search with the learned potential PET-MAD and D3 (228 atoms): 418 s on 16 vCPUs (AMD EPYC).", "r²SCAN+rVV10 potentials and edges of a bulk crystal in our DFT code (20 atoms): 8 s on 16 vCPUs (AMD EPYC).", "HSE06 band edges of a bulk crystal in our DFT code (20 atoms): 20 s on 16 vCPUs (AMD EPYC).", "r²SCAN+rVV10 relaxation of a slab in our DFT code, 3 runs (108 to 228 atoms): 166 to 633 s each on 16 vCPUs (AMD EPYC).", "r²SCAN+rVV10 single point of a slab in our DFT code (228 atoms): 683 s on 60 vCPUs (Intel Xeon).", "r²SCAN+rVV10 single point of a slab in our DFT code, 2 runs (108 to 120 atoms): 213 to 288 s each on 16 vCPUs (AMD EPYC)."]}